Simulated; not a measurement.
{"formula": "NiVSe3", "space_group": "Ama2", "property": "a calculation that gave no result", "of": {"calculation": "magnetocrystalline anisotropy", "settings": {"functional": "r2SCAN", "self-consistent": false}}, "method": {"name": "magnetocrystalline anisotropy, for the crystal as relaxed in r²SCAN+rVV10", "program": "dft"}, "notes": ["The remaining notes are on the crystal's structure and ground state.", "Without a U, r²SCAN+rVV10 can turn an insulating sulfide or selenide with moments into a metal, as r²SCAN did GaV₄S₈ in our tests, though most such metals had no gap in HSE06 either.", "r²SCAN+rVV10 can give a metal moments that are too large, or that the real one lacks, and can choose the wrong order."], "structure": {"cell": {"a": 3.427, "b": 21.044, "c": 5.819}, "sites": [["Ni", "4b", 0.25, 0.1315, 0], ["V", "4b", 0.25, 0.3327, 0.152], ["Se", "4b", 0.25, 0.1231, 0.3912], ["Se", "4b", 0.25, 0.2321, 0.8556], ["Se", "4b", 0.25, 0.4294, 0.3738]], "relaxed_in": "r²SCAN+rVV10", "starting_structure": "a calculated one from the Alexandria database"}, "ground_state": {"method": "r²SCAN+rVV10", "program": "dft", "energy_above_hull_meV_per_atom": 154, "magnetic_order": "antiferromagnetic"}, "notes_on_the_results": {"notes": ["The anisotropy is not settled, since the spins' response to spin–orbit coupling comes out unstable. An unstable response may be the method's fault, or the calculated collinear order may be no minimum."]}, "run_times": {"this_calculation": ["r²SCAN single point with force-theorem magnetic anisotropy, stopped by an error, 3 runs (10 atoms, 297 k-points, spin-polarised): 3.0 to 5.9 min each on 16 vCPUs (Intel Xeon), summing to 14 min."]}}